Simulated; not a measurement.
{"formula": "Nd(IO3)3", "space_group": "P2_1/c", "property": "orbital make-up of the electronic states", "method": {"name": "r²SCAN, with Löwdin's projections of the states", "program": "our DFT code", "known_error": "In our tests on 61 crystals, our DFT code and VASP agreed within 0.05 eV on a centre and 1 point on a share nine times in ten, but another choice of orbitals often changes a share by 10 to 60% of itself, and typically moves a centre by 0.1 eV, or by 0.3 for an early metal's d and 0.7 for a metal's p."}, "notes": ["Our DFT code projects the states on free atoms' orbitals, made orthogonal by Löwdin's method, and our own script averages over energy, so counts and shares are approximate.", "A shell's centre is the mean energy of the middle 80% of its filled states, over all its element's atoms, and its marks are the means around their 10% and 90% points. Its count includes its share of the bonds, so a formally empty shell has one too.", "What a shell has below the lowest energy that is counted, as in the 2s bands of N, O and F, is left out, so its count can be short.", "Energies are from the valence-band top, and states are counted down to −12 eV. A shell may have gaps between its marks, so its centre is a mean and needn't be a level. Weight in a distant band can pull a mark far out, and the centre too.", "The shares of the highest filled and the lowest empty state are means over any states that are degenerate with them. Those within 0.3 eV can differ, since a flatter band nearby can outweigh that state.", "The rest of the states lies in shells that aren't named, such as most elements' outer s, or in no orbital, as between the atoms. Most metals' empty p shells aren't projected on, so their neighbours' counts and shares take in part of that weight.", "The d shell of Nd is wide enough to take in part of the neighbours' states, so its weight in the filled states can be too high.", "These states are calculated without spin–orbit coupling, which would split I 5p.", "The remaining notes are on the crystal's structure and ground state.", "Nd is calculated as trivalent, with its 4f electrons held in the core, so their moment and levels are left out. Its PAW file is pslibrary's, regenerated with an added f projector that was set by agreement with VASP.", "The gap in r²SCAN is usually too narrow, but the 4f levels that are left out, above all Pr's and Tb's, can really lie inside a wide gap, and make the real one narrower still.", "The ground state's values with spin–orbit coupling are our DFT code's without it, plus the changes that VASP finds in r²SCAN, since our DFT code can't add it with our PAW files that hold 4f electrons in the core."], "values": {"filled_shells": {"Nd 5d": {"electrons_per_atom": 1.1, "centre_eV": -3.03, "lower_mark_eV": -6.2, "upper_mark_eV": -1.0}, "I 5p": {"electrons_per_atom": 2.2, "centre_eV": -4.92, "lower_mark_eV": -7.0, "upper_mark_eV": -2.2}, "O 2p": {"electrons_per_atom": 4.9, "centre_eV": -2.16, "lower_mark_eV": -5.4, "upper_mark_eV": -0.5}}, "shares_within_0.3_eV_of_the_valence_band_top_percent": {"O 2p": 85, "I 5p": 6, "Nd 5d": 1, "the rest": 9}, "shares_within_0.3_eV_of_the_conduction_band_bottom_percent": {"I 5p": 53, "O 2p": 25, "Nd 5d": 7, "the rest": 14}, "shares_of_the_highest_filled_state_percent": {"O 2p": 86, "I 5p": 6, "the rest": 8}, "shares_of_the_lowest_empty_state_percent": {"I 5p": 54, "O 2p": 26, "Nd 5d": 3, "the rest": 17}}, "structure": {"cell": {"a": 8.866, "b": 5.947, "c": 16.839, "beta": 114.56}, "sites": [["Nd", "4e", 0.1396, 0.2313, 0.0996], ["I", "4e", 0.0703, 0.1863, 0.3507], ["I", "4e", 0.3591, 0.6393, 0.5225], ["I", "4e", 0.4168, 0.5916, 0.801], ["O", "4e", 0.0609, 0.0528, 0.703], ["O", "4e", 0.0931, 0.0894, 0.458], ["O", "4e", 0.0952, 0.609, 0.67], ["O", "4e", 0.1349, 0.5975, 0.4911], ["O", "4e", 0.3338, 0.5892, 0.8829], ["O", "4e", 0.3428, 0.1834, 0.2548], ["O", "4e", 0.3595, 0.0859, 0.9471], ["O", "4e", 0.3702, 0.5003, 0.1329], ["O", "4e", 0.4028, 0.0304, 0.1194]], "relaxed_in": "r²SCAN", "starting_structure": "a calculated one from the Materials Project"}, "ground_state": {"method": "r²SCAN", "program": "our DFT code", "energy_above_hull_meV_per_atom": 0, "magnetic_order_without_4f_moments": "none"}, "run_times": {"this_property": ["Our DFT code, r²SCAN single point with density of states (52 atoms, 45 k-points, 280-point k-mesh for the density of states): 5.0 min on 16 vCPUs (AMD EPYC)."]}}